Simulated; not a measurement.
{"formula": "KUI2Br8", "space_group": "P-1", "property": "electric field gradients and quadrupole couplings", "method": {"name": "r²SCAN+rVV10", "program": "dft", "known_error": "In our tests on 74 crystals, none a known magnet or with a U, 83 quadrupole couplings lay typically 10% from the measured ones, but small ones can be far off, and in four salts with nearly degenerate d orbitals Fe's Mössbauer splittings were mostly 1.6 to 3 times too large."}, "notes": ["The gradients are for atoms at rest. Vzz is the tensor's principal value of largest size. A coupling is the size of eQVzz/h, for the isotope's tabulated quadrupole moment Q (Stone, IAEA, INDC(NDS)-0833, 2021). A site's number counts its element's sites in the structure's order.", "Spin–orbit coupling is left out, which can move the gradients at and beside U and I. In our tests it moved some heavy elements' by next to nothing, and Bi's in Bi₂Se₃ by over half.", "The gradients are those of the magnetic state, whose order, uneven filling of the orbitals or slight distortion can give a site a gradient or an asymmetry that the structure's symmetry forbids. Where it makes a site's atoms differ, the largest is given. An NQR line leaves out the hyperfine field of that order, which would split it.", "The remaining notes are on the crystal's structure and ground state.", "A partly filled 5f shell has several states in r²SCAN, and a calculation can end in one that is up to 0.1 eV per atom above the lowest, with another gap and another ranking of the magnetic orders.", "The ground state's moments on uranium are the spins alone, without the orbital moments that spin–orbit coupling brings. The real moments on uranium, and their order, may be quite different, or they may vanish.", "r²SCAN puts the filled 5f levels of uranium too high and the empty ones too low, so the real gap may be much wider than r²SCAN's, as it was by 1.5 to 2 eV in our tests of three dioxides.", "With spin–orbit coupling a gap in r²SCAN+rVV10 is usually too narrow, so it needn't be nearer the real one than the gap without.", "r²SCAN+rVV10 can choose the wrong magnetic order, or give one to a crystal that really has none."], "caution": "Some of these results are doubtful; see the notes after them.", "values": {"sites": {"K": {"Vzz_1e21_V_per_m2": -0.93, "asymmetry": 0.81, "isotope": "39K", "quadrupole_coupling_size_MHz": 1.36, "highest_NQR_line_MHz": 0.75}, "U": {"Vzz_1e21_V_per_m2": null}, "I": {"Vzz_1e21_V_per_m2": 169, "asymmetry": 0.01, "isotope": "127I", "quadrupole_coupling_size_MHz": 2819, "highest_NQR_line_MHz": 846}, "Br1": {"Vzz_1e21_V_per_m2": 10.7, "asymmetry": 0.24, "Vzz_axis": "towards a neighbouring U", "isotope": "79Br", "quadrupole_coupling_size_MHz": 79.9, "highest_NQR_line_MHz": 40.3}, "Br2": {"Vzz_1e21_V_per_m2": 10.4, "asymmetry": 0.17, "Vzz_axis": "towards a neighbouring U", "isotope": "79Br", "quadrupole_coupling_size_MHz": 77.3, "highest_NQR_line_MHz": 38.8}, "Br3": {"Vzz_1e21_V_per_m2": 16.7, "asymmetry": 0.86, "Vzz_axis": "at 45° to its shortest bond (to U)", "isotope": "79Br", "quadrupole_coupling_size_MHz": 125, "highest_NQR_line_MHz": 69.7}, "Br4": {"Vzz_1e21_V_per_m2": 70.4, "asymmetry": 0.08, "Vzz_axis": "towards a neighbouring I", "isotope": "79Br", "quadrupole_coupling_size_MHz": 525, "highest_NQR_line_MHz": 263}}}, "structure": {"cell": {"a": 6.756, "b": 8.35, "c": 9.016, "alpha": 102.45, "beta": 88.68, "gamma": 105.29}, "sites": [["K", "1a", 0, 0, 0], ["U", "1b", 0, 0, 0.5], ["I", "2i", 0.4581, 0.519, 0.7618], ["Br", "2i", 0.0576, 0.7792, 0.6598], ["Br", "2i", 0.1051, 0.8038, 0.2519], ["Br", "2i", 0.3994, 0.1825, 0.5523], ["Br", "2i", 0.4941, 0.1929, 0.052]], "relaxed_in": "r²SCAN+rVV10", "starting_structure": "a calculated one from the Alexandria database"}, "ground_state": {"method": "r²SCAN+rVV10", "program": "dft", "energy_above_hull_meV_per_atom": 42, "magnetic_order": "ferromagnetic", "kind_of_order_is_decided_in_this_method": false}, "notes_on_the_results": {"notes": ["In 10²¹ V/m², Vzz comes out as +7.16 (asymmetry 0.71) at U. That isn't given as a value, since the f shell may be partly filled, and this calculation can't be relied on for which of its orbitals are filled.", "By Löwdin's projections, Br1's p orbital along the axis of Vzz holds 1.65 electrons, and the two across it 1.80 each on average; Br3's p orbital along the axis of Vzz holds 1.62 electrons, and the two across it 1.77 each on average; Br4's p orbital along the axis of Vzz holds 1.33 electrons, and the two across it 1.97 each on average. These counts move charge from anions to cations, so they compare only between sites with like neighbours, and to about 0.03 electron. In our tests such counts followed large changes of a gradient, but not always those of about 10%.", "Where the asymmetry is near 1, Vzz's sign and axis say little.", "The remaining notes are on the crystal's structure and ground state.", "The magnetic order is undecided, since the lowest states are too close to rank with confidence."]}, "run_times": {"this_property": ["r²SCAN+rVV10 single point with electric field gradients (12 atoms, 80 k-points, spin-polarised): 97 s on 16 vCPUs (Intel Xeon).", "r²SCAN+rVV10 single point (12 atoms, 80 k-points, spin-polarised): 86 s on 16 vCPUs (Intel Xeon).", "Together these used 49 vCPU-minutes."]}}